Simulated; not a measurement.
{"material": "amorphous Si₅₅K₃₀P₁₅ oxide", "nominal_atomic_percent": {"K": 11.43, "O": 61.9, "P": 5.71, "Si": 20.95}, "how_its_cells_were_made": "The learned potential PET-MAD-S 1.6 cooled 6 melts of about 101 atoms (starting temperature 3500 to 4400 K) at 78 to 98 K/ps, with its pressure corrected to DFT's, to 45% of their starting temperature, and then to 300 K in a few ps. VASP, in r²SCAN+rVV10 without spin, then relaxed each glass's atoms and volume at 0 K. Springs kept the hot anions from pairing. So fast a quench leaves more disorder than a real glass has, and the composition may really crystallise or unmix.", "cell": "Number 6 of 6. One cell's values scatter about the glass's.", "atoms_in_the_cell": {"K": 12, "O": 63, "P": 6, "Si": 21}, "structure": {"method": "A learned potential's quench, last relaxed in r²SCAN+rVV10 by our DFT code.", "cubic_cell_side_angstrom": 11.52, "positions_angstrom": {"K": [[0.83, 7.19, 2.39], [11.04, 10.26, 3.36], [3.95, 6.51, 8.05], [0.49, 4.55, 6.84], [5.24, 8.84, 10.71], [9.9, 2.6, 3.01], [4.83, 1.67, 0.48], [2.63, 10.29, 8.86], [8.57, 2.08, 11.32], [8.7, 9.38, 0.82], [8.75, 7.98, 4.8], [1.72, 2.72, 10.64]], "O": [[7.19, 8.41, 7.13], [11.29, 5.92, 11.35], [8.45, 6.85, 8.82], [6.19, 10.62, 6.14], [11.27, 7.52, 9.53], [4.27, 5.05, 5.41], [9.2, 11.33, 9.84], [11.08, 10.22, 0.65], [6.21, 11.31, 2.26], [4.79, 9.14, 8.06], [8.74, 0.01, 6.4], [7.91, 6.63, 0.29], [10.81, 1.3, 5.34], [3.87, 2.99, 6.99], [4.9, 5.1, 2.82], [10.84, 0.66, 7.94], [7.72, 9.19, 9.67], [5.77, 6.38, 10.11], [9.6, 8.97, 7.82], [11.51, 1.07, 1.52], [9.5, 4.83, 1.43], [8.12, 10.22, 3.53], [3.09, 9.56, 5.03], [7.9, 3.4, 5.01], [2.01, 9.57, 2.25], [1.22, 5.41, 9.3], [2.73, 2.83, 1.66], [10.26, 5.21, 9.12], [4.94, 9.14, 3.17], [7.02, 11.38, 8.41], [9.2, 2.53, 7.08], [0.49, 4.36, 1.86], [4.03, 10.64, 1.17], [10.78, 3.32, 11.16], [2.38, 4.79, 3.51], [3.54, 7.09, 3.87], [9.54, 7.4, 2.32], [0.91, 8.92, 7.14], [11.44, 9.91, 9.15], [4.04, 0.07, 3.7], [8.53, 0.66, 1.98], [6.75, 3.16, 2.63], [6.84, 1.77, 6.75], [5.3, 2.76, 4.75], [6.81, 11.29, 11.05], [11.05, 7.1, 7.06], [6.31, 4.58, 0.55], [5.23, 8.19, 5.59], [0.15, 8.11, 4.8], [0.01, 0.6, 10.53], [6.26, 4.11, 6.86], [0.94, 2.68, 3.82], [1.53, 0.17, 4.57], [3.46, 0.4, 6.29], [2.67, 1.34, 8.69], [2.71, 8.99, 11.34], [8.47, 4.72, 7.48], [1.55, 2.16, 6.34], [7.43, 5.74, 2.68], [1.88, 6.74, 6.16], [1.84, 11.3, 0.37], [7.25, 1.02, 4.11], [7.92, 4.73, 9.97]], "P": [[2.56, 9.98, 0.92], [7.64, 11.5, 2.95], [11.5, 6.02, 9.82], [8.73, 5.35, 8.81], [0.7, 7.66, 6.13], [0.23, 0.02, 0.49]], "Si": [[4.93, 3.7, 6.04], [10.91, 4.47, 0.66], [11.15, 8.55, 8.19], [3.04, 11.18, 4.92], [6.85, 5.69, 10.97], [3.77, 5.49, 3.92], [5.74, 9.16, 6.82], [1.74, 3.55, 2.61], [7.71, 3.24, 6.67], [4.78, 10.64, 2.63], [9.89, 1.11, 6.71], [10.73, 11.33, 9.33], [7.17, 0.19, 6.85], [8.69, 6.24, 1.72], [0.87, 1.59, 5.0], [2.91, 1.68, 7.2], [6.78, 2.57, 4.14], [6.31, 4.68, 2.18], [4.15, 8.47, 4.43], [8.2, 8.4, 8.36], [7.62, 10.86, 9.8]]}}, "density": {"method": "The volume that VASP's r²SCAN+rVV10 gave after the learned potential's quench.", "known_error": "It was 4% from the measured density (root mean square) in 45 oxide glasses and dense films.", "g_per_cm3": 2.45}, "thermal_conductivity": {"method": "Calculated by the harmonic theory of Allen and Feldman, in r²SCAN+rVV10 without spin, by our plane-wave PAW DFT code. That relaxed the cell's atoms again at its volume, to 0.003 eV/Å, and found its force constants by perturbation theory, at 500 eV and Γ. They were interpolated to 4×4×4 wavevectors, with the long-ranged forces of the Born charges. A mode's diffusivity sums its couplings to the others by the heat flux, and we gave that sum's delta function a Gaussian's standard deviation of 1.3 meV, which is four spacings of the lower half of the modes. The modes have Bose–Einstein statistics, and the structure is frozen at every temperature. Anharmonicity, the long free paths of sound waves, any electrons' heat and a film's interfaces are left out.", "known_error": "It usually reads low, and it failed its check on films. For about 55 bulk oxide glasses at room temperature, it gave a median 0.8 of the measured value, and 0.65 to 1.1 for eight in ten. About a quarter of those were measured as diffusivities, which we multiplied by our own heat capacities. For 19 oxide and nitride films the median was 0.8 too, but that range was 0.5 to 1.6, and it predicted the changes between one laboratory's films no better than assuming none. In–Zn and In–Ga–Zn oxides read 0.45 to 0.75, and no oxide of Hf or Zr could be checked. Other temperatures are nearly unchecked, and the cold values can be much lower still, as Si₃N₄'s was at 100 K.", "at_300_k_w_per_m_k": 0.624, "along_x_y_and_z_at_300_k_w_per_m_k": [0.668, 0.607, 0.597], "by_temperature_w_per_m_k": {"100 K": 0.353, "150 K": 0.458, "200 K": 0.531, "250 K": 0.583, "300 K": 0.624, "400 K": 0.681, "500 K": 0.718, "600 K": 0.743}}, "dielectric_response": {"method": "Perturbation theory in r²SCAN+rVV10 by our DFT code, on a shifted 2×2×2 mesh, with the ions' part from the harmonic modes at Γ. One soft mode can dominate that part in a cell.", "known_error": "These weren't themselves checked against measurements. In 356 oxide cells both constants were a median 2% above those of a method in VASP, whose static constant erred by about 25% against measured oxides. That one was 1.6 to 1.8 times too high for five of nine films with much La or Zr, and only 0.4 to 0.6 of the four highest measured constants, those of Nb₂O₅, SrTa₂O₆, LaLuO₃ and a bismuth borate.", "electronic_dielectric_constant": 2.26, "static_dielectric_constant": 5.87, "mean_born_charges_e": {"K": 1.19, "O": -1.59, "P": 3.29, "Si": 3.14}}, "run_times": ["r²SCAN+rVV10 relaxation, perturbation theory with a field and Allen–Feldman sums in our DFT code (102 atoms): 495 s on 16 vCPUs (AMD EPYC)."]}